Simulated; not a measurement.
{"formula": "C14H10FNOS", "space_group": "P-1", "property": "refractive index and optical absorption", "method": {"name": "r²SCAN+rVV10 by independent particles, moved to HSE06's gap, without excitons, local fields, phonons or spin–orbit coupling", "program": "dft", "known_error": "In our tests on three crystals of molecules or rare-gas atoms the refractive index was 6 to 9% too high, partly because their relaxed cells are denser than the measured ones."}, "notes": ["Local fields, which are strong in a molecule or a molecular ion, would lower the index most along its bonds, and can halve the birefringence, though they hardly changed a carbonate's.", "The onsets rest on HSE06's gap, which is too narrow in such crystals, and leave out excitons, which lower a real edge and so take back much of that error, or reverse it. In our two tests, that gap lay 0.3 and 0.4 eV above the measured edge of absorption.", "The remaining notes are on the crystal's structure and ground state.", "In a crystal of molecules, the gap in r²SCAN+rVV10 was typically 35 to 45% narrower than by G₀W₀ in our tests."], "values": {"refractive_index_at_long_wavelengths": 1.92, "electronic_permittivity": 3.79, "refractive_index_at_589_nm": 2.03, "refractive_index_at_589_nm_by_polarisation": {"at 16° from b": 1.57, "at 29° from a": 2.02, "at 46° from c": 2.5}, "birefringence_at_long_wavelengths": 0.732, "birefringence_at_589_nm": 0.934, "abbe_number": 10, "onset_of_direct_absorption_at_1_per_μm_eV": 3.36, "onset_above_band_gap_eV": 0.06, "onset_of_direct_absorption_at_10_per_μm_eV": 3.56, "direct_absorption_at_589_nm_per_μm": 0, "efficiency_of_an_ideal_solar_cell_0.5_μm_thick_by_direct_absorption_percent": 1.6}, "structure": {"cell": {"a": 7.09, "b": 7.056, "c": 12.105, "alpha": 100.07, "beta": 98.43, "gamma": 109.44}, "sites": [["C", "2i", 0.0115, 0.0502, 0.3241], ["C", "2i", 0.0728, 0.4145, 0.1149], ["C", "2i", 0.0557, 0.9875, 0.2182], ["C", "2i", 0.0661, 0.4789, 0.7218], ["C", "2i", 0.0871, 0.5636, 0.8366], ["C", "2i", 0.1308, 0.5889, 0.3462], ["C", "2i", 0.1694, 0.1449, 0.421], ["C", "2i", 0.2681, 0.4856, 0.1841], ["C", "2i", 0.2585, 0.0195, 0.2107], ["C", "2i", 0.3006, 0.5766, 0.3009], ["C", "2i", 0.2947, 0.1376, 0.8772], ["C", "2i", 0.3727, 0.1786, 0.4151], ["C", "2i", 0.4138, 0.1135, 0.308], ["C", "2i", 0.4646, 0.725, 0.482], ["H", "2i", 0.0427, 0.3399, 0.0248], ["H", "2i", 0.1446, 0.9768, 0.6678], ["H", "2i", 0.1357, 0.1914, 0.5037], ["H", "2i", 0.1961, 0.465, 0.6884], ["H", "2i", 0.2897, 0.9695, 0.1277], ["H", "2i", 0.3149, -0.011, 0.8582], ["H", "2i", 0.3437, 0.2229, 0.8129], ["H", "2i", 0.3947, 0.4678, 0.1487], ["H", "2i", 0.3852, 0.2269, 0.9624], ["H", "2i", 0.4295, 0.8619, 0.6994], ["O", "2i", 0.0871, 0.1063, 0.881], ["N", "2i", 0.4859, 0.6564, 0.379], ["S", "2i", 0.2116, 0.6954, 0.4917], ["F", "2i", 0.2765, 0.6306, 0.9069]], "relaxed_in": "r²SCAN+rVV10", "starting_structure": "a measured one from the Crystallography Open Database"}, "ground_state": {"method": "r²SCAN+rVV10", "program": "dft", "energy_above_hull_meV_per_atom": 245, "magnetic_order": "none"}, "notes_on_the_results": {"notes": ["Every transition is moved up by 0.66 eV, which makes the least direct gap 3.36 eV, as in HSE06. The band gap in HSE06 is 3.30 eV, and without phonons nothing is absorbed between the two.", "The transition across r²SCAN+rVV10's least direct gap, at Γ, is forbidden or nearly so: its Kane energy 2|p|²/m is under 0.01 eV. The first transition at that point whose mean Kane energy is 1 eV or more lies 0.29 eV higher.", "Some polarisation reaches 1 per μm at 3.36 eV, and each has done so by 4.16 eV. But they don't all reach it at once until 4.51 eV.", "Up to 10 eV, the mean ε₂, smoothed by 0.1 eV, has 7 peaks, of which the lowest in energy and the most prominent are 11 at 3.7 eV, 3.4 at 5.3 eV, 3.6 at 6.1 eV and 2.2 at 7.0 eV.", "The mean indices, the absorption, its onsets and the efficiency are from n and k averaged over the three principal polarisations, whose permittivities are the eigenvalues of the complex tensor. The electronic permittivity is the mean of those eigenvalues in the static limit, and so needn't be the mean index squared.", "The remaining notes are on the crystal's structure and ground state.", "Its volume ends 5% smaller than in the measured structure from which it began. The calculation leaves out thermal and zero-point expansion."]}, "run_times": {"this_property": ["HSE06 single point with band energies (56 atoms, 18 k-points, bands at 7 k-points): 57 s on 32 vCPUs (Intel Xeon).", "r²SCAN+rVV10 single point with independent-particle optics (56 atoms, 48 k-points, 224 bands, k·p interpolation between the k-points): 28 s on 16 vCPUs (AMD EPYC).", "r²SCAN+rVV10 single point with independent-particle optics (56 atoms, 48 k-points, 1 k-point for the optics, 78 empty bands): 57 s on 16 vCPUs (Intel Xeon).", "Together these used 53 vCPU-minutes."]}}